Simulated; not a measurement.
{"formula": "Sc4AuC2Bi", "space_group": "P-6m2", "property": "relaxed structure and formation energy", "method": {"name": "r²SCAN", "program": "dft", "known_error": "On alloys and other crystals with few anions or none in our tests, it missed measured formation enthalpies by 0.05 eV per atom and volumes by 1.5% on average. Its competing phases and elements may have used any of our builds. Put on one zero, their energies agreed within 0.13 meV per atom in nine of ten, but about one magnetic run in fifty ended in another state."}, "notes": ["A learned potential took the relaxation's first steps, and DFT finished it. No distortion of lower symmetry was looked for, except any that an order of spins or orbitals brings, so the crystal may be unstable against one.", "The values with spin–orbit coupling rest on a further run, with no atom moved and the spins started along c. All the others leave it out.", "The hull is built from a list of measured and predicted phases of these elements, in the same method. Most of those were relaxed by a learned potential and then loosely by DFT, which in a few left the potential's cell as it was.", "In our tests the cohesive energies of 22 transition metals missed by 0.4 eV per atom on average, and a compound carries its elements' errors in proportion.", "Without spin–orbit coupling, which lowers free atoms of Tl, Pb, Bi and Po, the cohesive energy is too high.", "The states at the Fermi level are averaged over about 0.1 eV.", "A label such as Sc1 counts that element's sites, in the structure's order.", "Our list of phases has no other structure of this formula, so none was compared."], "caution": "Some of these results are doubtful; see the notes after them.", "values": {"formation_energy_eV_per_atom": -0.744, "energy_above_hull_meV_per_atom": 15, "cohesive_energy_eV_per_atom": 5.37, "band_gap_eV": 0.0, "states_at_fermi_level_per_eV_per_atom": 0.4, "unenhanced_sommerfeld_coefficient_mJ_per_K2_per_mol_of_atoms": 0.93, "density_g_per_cm3": 7.11, "volume_Å3_per_atom": 17.81, "magnetic_order": "ferromagnetic", "kind_of_order_is_decided_in_this_method": false, "net_moment_μB_per_formula_unit": 0.72, "formation_energy_with_spin_orbit_eV_per_atom": -0.739, "band_gap_with_spin_orbit_eV": 0.0, "states_at_fermi_level_with_spin_orbit_per_eV_per_atom": 0.4, "dimensions_of_bonding": 3, "is_polar": false, "nearest_neighbours_Å": {"Sc–C": 2.28, "Sc–Au": 2.88, "Sc–Bi": 3.21}, "neighbours": {"Sc1": "3 C at 2.28 Å, 9 Sc (3 at 3.10 and 6 at 3.43 Å) and 3 Bi at 3.21 Å", "Sc2": "3 C at 2.34 Å, 3 Au at 2.88 Å and 9 Sc (3 at 3.10 and 6 at 3.43 Å)", "Au": "6 Sc at 2.88 Å and 6 Au at 3.43 Å", "C": "6 Sc (3 at 2.28 and 3 at 2.34 Å) [CSc₆ octahedron, angles 84 to 98°]", "Bi": "6 Sc at 3.21 Å and 6 Bi at 3.43 Å [anticuboctahedron]"}, "lowest_mixture_of_other_formulas": [{"formula": "Sc2CBi", "space_group": "P6_3/mmc", "share_of_atoms": 0.5, "formation_energy_eV_per_atom": -0.779, "structure_is_from": "OQMD"}, {"formula": "Sc4C3", "space_group": "I-43d", "share_of_atoms": 0.25, "formation_energy_eV_per_atom": -0.641, "structure_is_from": "the Materials Project"}, {"formula": "ScAu2", "space_group": "I4/mmm", "share_of_atoms": 0.161, "formation_energy_eV_per_atom": -0.874, "structure_is_from": "the Materials Project"}, {"formula": "Sc3AuC", "space_group": "Pnma", "share_of_atoms": 0.089, "formation_energy_eV_per_atom": -0.76, "structure_is_from": "OQMD"}], "energy_above_that_mixture_meV_per_atom": 15}, "structure": {"cell": {"a": 3.43, "c": 13.98}, "sites": [["Sc", "2g", 0, 0, 0.3197], ["Sc", "2h", "1/3", "2/3", 0.1494], ["Au", "1a", 0, 0, 0], ["C", "2i", "2/3", "1/3", 0.2388], ["Bi", "1d", "1/3", "2/3", 0.5]], "relaxed_in": "r²SCAN", "before_relaxation": {"source": "a calculated one from the Open Quantum Materials Database", "space_group": "P-6m2", "cell": {"a": 3.435, "c": 14.054}, "sites": [["Sc", "2g", 0, 0, 0.3206], ["Sc", "2h", "1/3", "2/3", 0.1514], ["Au", "1a", 0, 0, 0], ["C", "2i", "2/3", "1/3", 0.2388], ["Bi", "1d", "1/3", "2/3", 0.5]]}}, "notes_on_the_results": {"notes": ["Through its 3 C, each Sc shares edges with 3 Sc, and corners with 9 Sc (Sc–C–Sc 94 to 177°). That count leaves out Au and Bi.", "The formation energy is relative to hcp Sc (ferromagnetic in r²SCAN, unlike the real metal; the moments lower that metal by about 40 meV per Sc atom), fcc Au, graphite and rhombohedral Bi.", "The magnetic order is undecided, since a rougher run with opposed spins, which are slight within the atomic spheres, ended near or below parallel spins and wasn't followed up. DFT often gives a metal weak moments that the real one lacks, so this one's may not be real."]}, "run_times": {"relaxation_and_ground_state": ["The learned potential PET-MAD, first guess at the structure, which DFT may not use (8 atoms): 14 s on 4 vCPUs (AMD EPYC).", "r²SCAN single point, 8 runs (8 atoms): from 8 s (432 k-points, light settings) to 37 s (784 k-points, spin-polarised) on 4 vCPUs (AMD EPYC), summing to 2.6 min.", "r²SCAN single point, 3 runs (16 atoms, spin-polarised, light settings): from 20 s to 40 s (both of those: 288 k-points) on 16 vCPUs (AMD EPYC), summing to 82 s.", "r²SCAN relaxation (8 atoms, 363 k-points, spin-polarised, 5 steps): 13 s on 16 vCPUs (AMD EPYC).", "r²SCAN relaxation (8 atoms, 363 k-points, 5 steps): 16 s on 4 vCPUs (AMD EPYC).", "r²SCAN single point with band energies (8 atoms, 784 k-points, bands at 144 k-points, spin-polarised): 22 s on 16 vCPUs (AMD EPYC).", "r²SCAN single point with density of states (8 atoms, 243 k-points, 1,944-point k-mesh for the density of states, spin-polarised): 16 s on 16 vCPUs (AMD EPYC).", "r²SCAN+SOC single point with density of states (8 atoms, 243 k-points, 1,944-point k-mesh for the density of states): 38 s on 16 vCPUs (AMD EPYC).", "Together these used 58 vCPU-minutes."]}}